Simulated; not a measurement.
{"formula": "Co6Ge2C", "space_group": "P4/mmm", "property": "relaxed structure and formation energy", "method": {"name": "r²SCAN", "program": "dft", "known_error": "On magnetic metals in our tests, it missed measured formation enthalpies by 0.08 eV per atom and volumes by 2% on average. Its competing phases and elements may have used any of our builds. Put on one zero, their energies agreed within 0.13 meV per atom in nine of ten, but about one magnetic run in fifty ended in another state."}, "notes": ["A learned potential took the relaxation's first steps, and DFT finished it. No distortion of lower symmetry was looked for, except any that an order of spins or orbitals brings, so the crystal may be unstable against one.", "The hull is built from a list of measured and predicted phases of these elements, in the same method. Most of those were relaxed by a learned potential and then loosely by DFT, which in a few left the potential's cell as it was.", "In our tests the cohesive energies of 22 transition metals missed by 0.4 eV per atom on average, and a compound carries its elements' errors in proportion.", "The states at the Fermi level are averaged over about 0.1 eV.", "A label such as Co1 counts that element's sites, in the structure's order.", "Our list of phases has no other structure of this formula, so none was compared.", "r²SCAN puts the magnetic metals Cr, Fe and Co too low in energy beside many of their compounds, so one that has been made can seem unstable, most of all where that element is among its competing phases. In our tests, the formation energies of CoSb, Co₂P, Zr₂Co, HfCo₂, FeGe, FeSi and Cr₃Si lay about 0.1 to 0.2 eV per atom above measured ones, but those of Pt's alloys with Cr or Fe (CrPt₃, FePt, FePt₃ and Fe₃Pt) lay about as far below.", "r²SCAN can give a metal moments that are too large, or that the real one lacks, and can choose the wrong order."], "caution": "Some of these results are doubtful; see the notes after them.", "values": {"formation_energy_eV_per_atom": 0.126, "energy_above_hull_meV_per_atom": 173, "cohesive_energy_eV_per_atom": 4.73, "band_gap_eV": 0.0, "states_at_fermi_level_per_eV_per_atom": 0.45, "unenhanced_sommerfeld_coefficient_mJ_per_K2_per_mol_of_atoms": 1.06, "density_g_per_cm3": 8.68, "volume_Å3_per_atom": 10.86, "magnetic_order": "ferrimagnetic", "kind_of_order_is_decided_in_this_method": false, "net_moment_μB_per_formula_unit": 4.54, "dimensions_of_bonding": 3, "is_polar": false, "nearest_neighbours_Å": {"Co–C": 1.85, "Co–Co": 2.53, "Co–Ge": 2.55}, "neighbours": {"Co1": "8 Co (4 at 2.53 and 4 at 2.61 Å) and 4 Ge at 2.55 Å [cuboctahedron]", "Co2": "2 C at 1.85 Å (180° apart), 4 Ge at 2.60 Å and 8 Co (4 at 2.61 and 4 at 2.62 Å)", "Co3": "1 C at 1.86 Å, 8 Co (4 at 2.53 and 4 at 2.62 Å) and 4 Ge at 2.61 Å", "Ge": "12 Co (4 at 2.55, 4 at 2.60 and 4 at 2.61 Å) [cuboctahedron]", "C": "6 Co (4 at 1.85 and 2 at 1.86 Å) [CCo₆ octahedron]"}, "shortest_distances_of_other_pairs_Å": {"Ge–Ge": 3.51}, "lowest_mixture_of_other_formulas": [{"formula": "CoGe", "space_group": "Pnma", "share_of_atoms": 0.444, "formation_energy_eV_per_atom": -0.104, "structure_is_by_analogy": true}, {"formula": "Co", "share_of_atoms": 0.444}, {"formula": "C", "share_of_atoms": 0.111}], "energy_above_that_mixture_meV_per_atom": 173}, "structure": {"cell": {"a": 3.69, "c": 7.178}, "sites": [["Co", "2e", 0, 0.5, 0.5], ["Co", "2f", 0, 0.5, 0], ["Co", "2g", 0, 0, 0.259], ["Ge", "2h", 0.5, 0.5, 0.2552], ["C", "1a", 0, 0, 0]], "relaxed_in": "r²SCAN", "before_relaxation": {"source": "a calculated one from the Alexandria database", "space_group": "P4/mmm", "cell": {"a": 3.699, "c": 7.134}, "sites": [["Co", "2e", 0, 0.5, 0.5], ["Co", "2f", 0, 0.5, 0], ["Co", "2g", 0, 0, 0.2584], ["Ge", "2h", 0.5, 0.5, 0.2699], ["C", "1a", 0, 0, 0]]}}, "notes_on_the_results": {"notes": ["The formation energy is relative to ferromagnetic fcc Co (lower in r²SCAN than its usual form), diamond Ge and graphite.", "The magnetic order is undecided, since the lowest states are too close to rank with confidence."]}, "run_times": {"relaxation_and_ground_state": ["The learned potential PET-OMat, first guess at the structure, which DFT may not use (9 atoms): 6 s on 4 vCPUs (AMD EPYC).", "r²SCAN single point, 13 runs: from 10 s (9 atoms, 432 k-points, light settings) to 45 s (9 atoms, 968 k-points, spin-polarised) on 4 vCPUs (AMD EPYC), summing to 4.8 min.", "r²SCAN single point, 15 runs (18 atoms, spin-polarised): from 12 s (256 k-points, light settings) to 31 s (243 k-points, light settings) on 16 vCPUs (AMD EPYC), summing to 5.5 min.", "r²SCAN relaxation, 10 runs (spin-polarised): from 13 s (9 atoms, 384 k-points, 6 steps) to 60 s (18 atoms, 196 k-points, 16 steps) on 16 vCPUs (AMD EPYC), summing to 4.9 min.", "r²SCAN relaxation (9 atoms, 384 k-points, 6 steps): 20 s on 4 vCPUs (AMD EPYC).", "r²SCAN single point (9 atoms, 432 k-points, spin-polarised, light settings): 2.9 min on 16 vCPUs (AMD EPYC).", "r²SCAN single point, 2 runs (9 atoms, 432 k-points, spin-polarised, light settings): 4.5 min each on 4 vCPUs (AMD EPYC).", "r²SCAN single point with band energies (9 atoms, 968 k-points, bands at 214 k-points, spin-polarised): 17 s on 16 vCPUs (AMD EPYC).", "Together these used 4.6 vCPU-hours."]}}